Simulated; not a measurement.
{"formula": "TaNiB", "space_group": "P2_1/m", "property": "Bader charges", "method": {"name": "r²SCAN, with Bader's analysis of the density", "program": "our DFT code", "known_error": "In our tests on over 100 crystals, our DFT code's and VASP's mean charges of an element differed by 0.01 e in the median, and by about 0.3 e at most, in perchlorates, where our DFT code's match a calculation with all the electrons."}, "notes": ["Sites are numbered by element in the order of the structure's list, and are given only where an element's atoms differ by 0.05 e or more.", "A Bader charge is not an oxidation state: in a salt it's usually smaller, and in an alloy it also counts how the atoms share the space.", "Our own script averages the atoms' charges, and gives any maximum of the density on a bond between two like atoms of a non-metal or metalloid to those atoms.", "Electrons between the atoms, as in an electride, count as an atom's unless the density has a maximum there.", "The values leave out spin–orbit coupling."], "caution": "The crystal's structure or ground state is in some doubt; see the notes after the results.", "structure": {"cell": {"a": 5.836, "b": 3.335, "c": 10.041, "beta": 90.36}, "sites": [["Ta", "2e", 0.0303, 0.25, 0.2109], ["Ta", "2e", 0.5321, 0.25, 0.1206], ["Ta", "2e", 0.6541, 0.25, 0.4205], ["Ni", "2e", 0.002, 0.25, 0.5887], ["Ni", "2e", 0.1429, 0.25, 0.9625], ["Ni", "2e", 0.6359, 0.25, 0.7022], ["B", "2e", 0.2402, 0.25, 0.4177], ["B", "2e", 0.2648, 0.25, 0.7497], ["B", "2e", 0.7587, 0.25, 0.9161]], "relaxed_in": "r²SCAN", "starting_structure": "a calculated one from the Alexandria database"}, "values": {"mean_charges_e": {"Ta": 1.49, "Ni": -0.36, "B": -1.12}, "charges_of_unlike_sites_e": {"Ta1": 1.52, "Ta2": 1.45, "Ta3": 1.49, "Ni1": -0.32, "Ni2": -0.37, "Ni3": -0.39, "B1": -0.97, "B2": -1.27, "B3": -1.13}, "mean_basin_volumes_Å3": {"Ta": 12.0, "Ni": 10.7, "B": 9.9}}, "ground_state": {"method": "r²SCAN", "program": "our DFT code", "energy_above_hull_meV_per_atom": 20, "magnetic_order": "none"}, "notes_on_the_results": {"notes": ["The remaining notes are on the crystal's structure and ground state.", "The crystal lies 20 meV per atom above another structure of this formula, one from our own calculations in space group Pnma."]}, "run_times": {"this_property": ["Our DFT code, r²SCAN single point with Bader charges (18 atoms, 448 k-points): 50 s on 16 vCPUs (Intel Xeon)."]}}